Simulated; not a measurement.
{"formula": "NiCr2Se4", "space_group": "C2/m", "property": "orbital make-up of the electronic states", "method": {"name": "r²SCAN, with Löwdin's projections of the states", "program": "our DFT code", "known_error": "In our tests on 61 crystals, our DFT code and VASP agreed within 0.05 eV on a centre and 1 point on a share nine times in ten, but another choice of orbitals often changes a share by 10 to 60% of itself, and typically moves a centre by 0.1 eV, or by 0.3 for an early metal's d and 0.7 for a metal's p."}, "notes": ["Our DFT code projects the states on free atoms' orbitals, made orthogonal by Löwdin's method, and our own script averages over energy, so counts and shares are approximate.", "A shell's centre is the mean energy of the middle 80% of its filled states, over all its element's atoms, and its marks are the means around their 10% and 90% points. Its count includes its share of the bonds, so a formally empty shell has one too.", "Energies are from the valence-band top, and states are counted down to −12 eV, or −17 for Cr 3d and Se 4p. A shell may have gaps between its marks, so its centre is a mean and needn't be a level. Weight in a distant band can pull a mark far out, and the centre too.", "The shares of the highest filled and the lowest empty state are means over any states that are degenerate with them. Those within 0.3 eV can differ, since a flatter band nearby can outweigh that state.", "The rest of the states lies in shells that aren't named, such as most elements' outer s, or in no orbital, as between the atoms. Most metals' empty p shells aren't projected on, so their neighbours' counts and shares take in part of that weight.", "These states are calculated without spin–orbit coupling, which would split Se 4p.", "The remaining notes are on the crystal's structure and ground state.", "r²SCAN's large moments can open a gap in a chalcogenide or pnictide of Fe, Co or Ni that is really a metal, as FeSe is, though a real gap may also be over twice as wide.", "r²SCAN can choose the wrong magnetic order, or give one to a crystal that really has none."], "values": {"filled_shells": {"Ni 3d": {"electrons_per_atom": 8.6, "centre_eV": -2.8, "lower_mark_eV": -4.7, "upper_mark_eV": -1.4}, "Cr 3d": {"electrons_per_atom": 4.8, "centre_eV": -2.44, "lower_mark_eV": -5.2, "upper_mark_eV": -1.1}, "Se 4p": {"electrons_per_atom": 4.6, "centre_eV": -3.41, "lower_mark_eV": -5.6, "upper_mark_eV": -1.1}}, "shares_within_0.3_eV_of_the_valence_band_top_percent": {"Se 4p": 73, "Cr 3d": 13, "Ni 3d": 10, "the rest": 3}, "shares_within_0.3_eV_of_the_conduction_band_bottom_percent": {"Ni 3d": 46, "Se 4p": 26, "Cr 3d": 23, "the rest": 5}, "shares_of_the_highest_filled_state_percent": {"Se 4p": 73, "Ni 3d": 16, "Cr 3d": 8, "the rest": 3}, "shares_of_the_lowest_empty_state_percent": {"Ni 3d": 50, "Se 4p": 27, "Cr 3d": 20, "the rest": 3}}, "structure": {"cell": {"a": 13.06, "b": 3.639, "c": 6.237, "beta": 117.44}, "sites": [["Ni", "2a", 0, 0, 0], ["Cr", "4i", 0.2597, 0, 0.2793], ["Se", "4i", 0.1196, 0, 0.4489], ["Se", "4i", 0.3672, 0, 0.0248]], "relaxed_in": "r²SCAN", "starting_structure": "a calculated one from the Materials Project"}, "ground_state": {"method": "r²SCAN", "program": "our DFT code", "energy_above_hull_meV_per_atom": 4, "magnetic_order": "antiferromagnetic"}, "run_times": {"this_property": ["Our DFT code, r²SCAN single point with density of states (14 atoms, 9×9×9 k-mesh, 16×16×16 k-mesh for the density of states, spin-polarised): 3.2 min on 16 vCPUs (AMD EPYC)."]}}